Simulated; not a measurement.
{"formula": "Mg5Au2Ga5", "space_group": "C2/m", "property": "electric field gradients and quadrupole couplings", "method": {"name": "r²SCAN", "program": "dft", "known_error": "These runs use's own PAW data, which differ from the ground state's."}, "notes": ["The gradients are for atoms at rest. Vzz is the tensor's principal value of largest size. A coupling is the size of eQVzz/h, for the isotope's tabulated quadrupole moment Q (Stone, IAEA, INDC(NDS)-0833, 2021). A site's number counts its element's sites in the structure's order.", "Spin–orbit coupling is left out, which can move the gradients at and beside Au. In our tests it moved some heavy elements' by next to nothing, and Bi's in Bi₂Se₃ by over half."], "caution": "Some of these results are doubtful; see the notes after them.", "values": {"sites": {"Mg1": {"Vzz_1e21_V_per_m2": 1.63, "asymmetry": 0.35, "isotope": "25Mg", "quadrupole_coupling_size_MHz": 7.82, "highest_NQR_line_MHz": 2.29}, "Mg2": {"Vzz_1e21_V_per_m2": -0.44, "asymmetry": 0.99, "isotope": "25Mg", "quadrupole_coupling_size_MHz": 2.09, "highest_NQR_line_MHz": 0.555}, "Mg3": {"Vzz_1e21_V_per_m2": -1.24, "asymmetry": 0.36, "isotope": "25Mg", "quadrupole_coupling_size_MHz": 5.96, "highest_NQR_line_MHz": 1.74}, "Au": {"Vzz_1e21_V_per_m2": 22.1, "asymmetry": 0.01, "Vzz_axis": "at 83° to its shortest bond (to Ga)", "isotope": "197Au", "quadrupole_coupling_size_MHz": 292, "highest_NQR_line_MHz": 146}, "Ga1": {"Vzz_1e21_V_per_m2": -7.41, "asymmetry": 0.13, "isotope": "69Ga", "quadrupole_coupling_size_MHz": 30.6, "highest_NQR_line_MHz": 15.4}, "Ga2": {"Vzz_1e21_V_per_m2": 12.7, "asymmetry": 0.37, "isotope": "69Ga", "quadrupole_coupling_size_MHz": 52.4, "highest_NQR_line_MHz": 26.8}, "Ga3": {"Vzz_1e21_V_per_m2": 7.13, "asymmetry": 0.68, "isotope": "69Ga", "quadrupole_coupling_size_MHz": 29.5, "highest_NQR_line_MHz": 15.8}}}, "structure": {"cell": {"a": 14.187, "b": 4.335, "c": 9.655, "beta": 130.21}, "sites": [["Mg", "2a", 0, 0, 0], ["Mg", "4i", 0.1009, 0, 0.4024], ["Mg", "4i", 0.1847, 0, 0.83], ["Au", "4i", 0.3478, 0, 0.7544], ["Ga", "2d", 0, 0.5, 0.5], ["Ga", "4i", 0.2742, 0, 0.337], ["Ga", "4i", 0.4336, 0, 0.1499]], "relaxed_in": "r²SCAN", "starting_structure": "a calculated one from the Alexandria database"}, "ground_state": {"method": "r²SCAN", "program": "dft", "energy_above_hull_meV_per_atom": 60, "magnetic_order": "none"}, "notes_on_the_results": {"notes": ["By Löwdin's projections in the DFT code, Au's d orbitals hold 9.66 electrons, and dxy + dx²−y² − (dxz + dyz)/2 − dz² is −0.06, with z along the axis of Vzz. These counts move charge from anions to cations, so they compare only between sites with like neighbours, and to about 0.03 electron. A positive imbalance makes Vzz more positive, but uneven p orbitals, which aren't counted, often outweigh it.", "The gradient at Au is less sure than the known error says. Those of linear gold(I) were 11 to 38% too small, and those of square-planar gold(III) up to 1.9 mm/s off, most of all where the measured one is near zero.", "At Mg1, Mg2, Mg3, Ga1, Ga2 and Ga3, a coarser mesh of k-points may change the gradient by up to a quarter, or by 0.04 × 10²¹ V/m² where it is small.", "Where the asymmetry is near 1, Vzz's sign and axis say little."]}, "run_times": {"this_property": ["r²SCAN single point with electric field gradients (12 atoms, 882 k-points): 3.6 min on 4 vCPUs (Intel Xeon).", "r²SCAN single point with electric field gradients on a coarser k-mesh as a check (12 atoms, 375 k-points): 70 s on 4 vCPUs (Intel Xeon).", "r²SCAN single point (12 atoms, 375 k-points): 24 s on 16 vCPUs (Intel Xeon).", "Together these used 25 vCPU-minutes."]}}